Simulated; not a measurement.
{"formula": "YbAl3AmO7", "space_group": "Cmm2", "property": "electric field gradients and quadrupole couplings", "method": {"name": "r²SCAN", "program": "dft", "known_error": "In our tests on 74 crystals, none a known magnet or with a U, 83 quadrupole couplings lay typically 10% from the measured ones, but small ones can be far off, and in four salts with nearly degenerate d orbitals Fe's Mössbauer splittings were mostly 1.6 to 3 times too large."}, "notes": ["The gradients are for atoms at rest. Vzz is the tensor's principal value of largest size. A coupling is the size of eQVzz/h, for the isotope's tabulated quadrupole moment Q (Stone, IAEA, INDC(NDS)-0833, 2021). A site's number counts its element's sites in the structure's order.", "Spin–orbit coupling is left out, which can move the gradients at and beside Yb and Am. In our tests it moved some heavy elements' by next to nothing, and Bi's in Bi₂Se₃ by over half.", "The gradients are those of the magnetic state, whose order, uneven filling of the orbitals or slight distortion can give a site a gradient or an asymmetry that the structure's symmetry forbids. Where it makes a site's atoms differ, the largest is given. An NQR line leaves out the hyperfine field of that order, which would split it.", "The remaining notes are on the crystal's structure and ground state.", "Nearly all the compounds of Am from which the hull is built are copies of like elements' compounds, so a missing competing phase is likelier than usual.", "r²SCAN binds trivalent Yb too weakly, by about 0.6 eV for each Yb atom beyond its usual error, and divalent YbCl₂ by 0.4, in our tests against measurement. It also puts Yb's filled 4f levels too high, which narrows the gap of a compound of divalent Yb or closes it.", "A partly filled 5f shell has several states in r²SCAN, and a calculation can end in one that is up to 0.1 eV per atom above the lowest, with another gap and another ranking of the magnetic orders. In our tests against measurement, r²SCAN bound trivalent americium too weakly, by about 0.8 eV for each Am atom, and tetravalent by 0.4. So it can make americium divalent where it really isn't.", "The ground state's moments on americium are the spins alone, without the orbital moments that spin–orbit coupling brings. In trivalent americium, the usual kind, the orbital moment cancels the spin, so americium may really have no moment.", "r²SCAN can give a metal moments that are too large, or that the real one lacks, and can choose the wrong order."], "caution": "Some of these results are doubtful; see the notes after them.", "structure": {"cell": {"a": 10.876, "b": 11.07, "c": 5.124}, "sites": [["Yb", "4d", 0.1591, 0, 0], ["Al", "4c", 0.25, 0.25, 0.4734], ["Al", "4d", 0.3517, 0, 0.443], ["Al", "4e", 0, 0.1405, 0.5215], ["Am", "4e", 0, 0.3378, 0.9716], ["O", "2a", 0, 0, 0.6765], ["O", "2b", 0, 0.5, 0.3158], ["O", "4d", 0.3503, 0, 0.7808], ["O", "4e", 0, 0.1336, 0.1827], ["O", "8f", 0.1244, 0.2143, 0.6708], ["O", "8f", 0.2173, 0.3769, 0.2795]], "relaxed_in": "r²SCAN", "starting_structure": "a guess, made by putting other elements into another crystal's structure, with its cell estimated from like compounds, by learned potentials and a fit to DFT's volumes"}, "values": {"sites": {"Yb": {"Vzz_1e21_V_per_m2": null}, "Al1": {"Vzz_1e21_V_per_m2": -0.5, "asymmetry": 0.68, "Vzz_axis": "at 48° to its shortest bond (to O)", "isotope": "27Al", "quadrupole_coupling_size_MHz": 1.76, "highest_NQR_line_MHz": 0.491}, "Al2": {"Vzz_1e21_V_per_m2": -1.97, "asymmetry": 0.08, "Vzz_axis": "along c (towards a neighbouring O)", "isotope": "27Al", "quadrupole_coupling_size_MHz": 6.99, "highest_NQR_line_MHz": 2.09}, "Al3": {"Vzz_1e21_V_per_m2": -1.76, "asymmetry": 0.0, "Vzz_axis": "towards a neighbouring O", "isotope": "27Al", "quadrupole_coupling_size_MHz": 6.23, "highest_NQR_line_MHz": 1.87}, "Am": {"Vzz_1e21_V_per_m2": null}, "O1": {"Vzz_1e21_V_per_m2": -0.53, "asymmetry": 0.21, "isotope": "17O", "quadrupole_coupling_size_MHz": 0.329, "highest_NQR_line_MHz": 0.098}, "O2": {"Vzz_1e21_V_per_m2": 1.02, "asymmetry": 0.59, "isotope": "17O", "quadrupole_coupling_size_MHz": 0.631, "highest_NQR_line_MHz": 0.179}, "O3": {"Vzz_1e21_V_per_m2": 1.31, "asymmetry": 0.18, "isotope": "17O", "quadrupole_coupling_size_MHz": 0.812, "highest_NQR_line_MHz": 0.242}, "O4": {"Vzz_1e21_V_per_m2": 1.13, "asymmetry": 0.01, "isotope": "17O", "quadrupole_coupling_size_MHz": 0.698, "highest_NQR_line_MHz": 0.209}, "O5": {"Vzz_1e21_V_per_m2": -1.04, "asymmetry": 0.32, "isotope": "17O", "quadrupole_coupling_size_MHz": 0.642, "highest_NQR_line_MHz": 0.189}, "O6": {"Vzz_1e21_V_per_m2": -1.34, "asymmetry": 0.97, "isotope": "17O", "quadrupole_coupling_size_MHz": 0.828, "highest_NQR_line_MHz": 0.22}}}, "ground_state": {"method": "r²SCAN", "program": "dft", "energy_above_hull_meV_per_atom": 0, "magnetic_order": "ferromagnetic", "kind_of_order_is_decided_in_this_method": false}, "notes_on_the_results": {"notes": ["In 10²¹ V/m², Vzz comes out as −23.7 (asymmetry 0.20) at Yb and −43.0 (asymmetry 0.16) at Am. That isn't given as a value, since the f shell may be partly filled, and this calculation can't be relied on for which of its orbitals are filled.", "By Löwdin's projections, Al1's p orbital along the axis of Vzz holds 0.40 electrons, and the two across it 0.40 each on average; Al2's p orbital along the axis of Vzz holds 0.44 electrons, and the two across it 0.40 each on average; Al3's p orbital along the axis of Vzz holds 0.44 electrons, and the two across it 0.40 each on average. These counts move charge from anions to cations, so they compare only between sites with like neighbours, and to about 0.03 electron. In our tests an imbalance of under 0.2 electron followed the gradient poorly.", "At O1, O2, O3, O4, O5 and O6, a coarser mesh of k-points may change the gradient by up to a quarter, or by 0.04 × 10²¹ V/m² where it is small.", "Where the asymmetry is near 1, Vzz's sign and axis say little.", "The remaining notes are on the crystal's structure and ground state.", "The magnetic order is undecided, since the lowest states are too close to rank with confidence.", "The ground state's Fermi level lies less than 0.1 eV above a gap of about 0.3 eV, with 2 electrons between them for every 24 atoms, and less than 0.1 eV below a gap of about 0.9 eV, with 2 holes between them for every 24 atoms. r²SCAN puts the filled 5f levels of americium too high and the empty ones too low, which can close a gap, and then makes its magnetic order unreliable. Such salts are usually insulators, so the real crystal may well have a gap."]}, "run_times": {"this_property": ["r²SCAN single point with electric field gradients, 2 runs (24 atoms, spin-polarised): 4.1 min (300 k-points) and 10 min (576 k-points) on 16 vCPUs (Intel Xeon).", "r²SCAN single point (24 atoms, 384 k-points, spin-polarised): 3.1 min on 16 vCPUs (AMD EPYC).", "Together these used 4.7 vCPU-hours."]}}